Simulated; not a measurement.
{"formula": "Y3IrO", "space_group": "Cmcm", "property": "Bader charges", "method": {"name": "r²SCAN, with Bader's analysis of an all-electron density by linearised augmented plane waves (LAPW), on the structure that was relaxed by PAW", "program": "The DFT code, after a first analysis in the DFT code", "known_error": "LAPW is used since a first analysis by PAW showed a very flat density between the atoms. There a small change of the density can create, remove or multiply the electrons outside the atoms, and the DFT code warns that even a small error or strain can change an atom's charge by over 1 e. We give no figure for LAPW's own error, and these values are for one functional, one volume and one k-mesh, and for its default basis. A larger basis can still change or remove a faint maximum."}, "notes": ["A Bader charge is not an oxidation state: in a salt it's usually smaller, and in an alloy it also counts how the atoms share the space.", "Our own script averages the atoms' charges, and gives any maximum of the density on a bond between two like atoms of a non-metal or metalloid to those atoms.", "Electrons between the atoms, as in an electride, count as an atom's unless the density has a maximum there.", "The values leave out spin–orbit coupling."], "structure": {"cell": {"a": 3.721, "b": 12.141, "c": 8.998}, "sites": [["Y", "4c", 0, 0.0631, 0.25], ["Y", "8f", 0, 0.3634, 0.0646], ["Ir", "4c", 0, 0.7417, 0.25], ["O", "4a", 0, 0, 0]], "relaxed_in": "r²SCAN", "starting_structure": "a calculated one from the Alexandria database"}, "values": {"mean_charges_e": {"Y": 1.51, "Ir": -2.9, "O": -1.55}, "mean_basin_volumes_Å3": {"Y": 16.7, "Ir": 36.3, "O": 14.5}, "electrons_outside_the_atoms_per_formula_unit": 0.08}, "ground_state": {"method": "r²SCAN", "program": "dft", "energy_above_hull_meV_per_atom": 82, "magnetic_order": "none"}, "notes_on_the_results": {"notes": ["The density has maxima away from the nuclei, whose 0.08 electrons per formula unit belong to no atom.", "Those maxima are faint: on the way to a nearby nucleus the density falls by at most 0.013%. The charges of a formula unit's atoms add up to the electrons outside the atoms, and so depend on them too.", "A run by PAW on the same build, with a cutoff of 700 eV, has 0.08 electrons per formula unit outside the atoms, and the same charges within 0.01 e."]}, "run_times": {"this_property": ["r²SCAN single point with Bader charges (10 atoms, 432 k-points): 29 s on 4 vCPUs (AMD EPYC).", "r²SCAN all-electron LAPW single point with Bader charges (10 atoms, 432 k-points): 3.0 min on 4 vCPUs (Intel Xeon).", "r²SCAN single point with Bader charges (10 atoms, 432 k-points, 700 eV cutoff): 39 s on 4 vCPUs (Intel Xeon).", "Together these used 17 vCPU-minutes."]}}